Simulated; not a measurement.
{"formula": "FePt", "space_group": "P4/mmm", "property": "relaxed structure and ground state", "method": {"name": "PBE", "program": "dft", "in_general": "The crystal is relaxed with density functional theory in a plane-wave PAW code, using PBE, a GGA functional, with spin. DFT starts from a learned potential's guess (PET-MAD or PET-OMat) where that lies near the starting structure, and from the starting structure too where the guess goes far. A few collinear magnetic orders are tried wherever a moment survives, and the relaxation keeps the starting symmetry unless such an order lowers it. All this is at 0 K, for perfectly ordered crystals, without zero-point energy, spin–orbit coupling, a Hubbard U or long-range dispersion forces."}, "caution": "Some of these results are doubtful; see the notes after them.", "structure": {"cell": {"a": 2.729, "c": 3.765}, "sites": [["Fe", "1a", 0, 0, 0], ["Pt", "1d", 0.5, 0.5, 0.5]], "relaxed_in": "PBE", "starting_structure": "a measured one from the Crystallography Open Database", "before_relaxation": {"space_group": "P4/mmm", "cell": {"a": 2.722, "c": 3.7}, "sites": [["Fe", "1a", 0, 0, 0], ["Pt", "1d", 0.5, 0.5, 0.5]]}}, "values": {"volume_Å3_per_atom": 14.02, "density_g_per_cm3": 14.86, "formation_energy_eV_per_atom": -0.231, "band_gap_eV": 0.0, "magnetic_order": "ferromagnetic", "net_spin_moment_μB_per_formula_unit": 3.3, "largest_atomic_spin_moment_μB": 2.98}, "measured": ["Measured at an unlisted temperature: a = 2.722 Å and c = 3.700 Å (Yuasa et al., Journal of the Physical Society of Japan 63, 3129, 1994; COD 1540807). The relaxed volume is 2.3% larger."], "notes_on_the_results": {"notes": ["Relaxed FePt: space group P4/mmm, 2 atoms in the primitive cell, 14.02 Å³ per atom, 14.86 g/cm³", "Neighbours: Fe has 8 Pt at 2.70 Å and 4 Fe at 2.73 Å [cuboctahedron]. Pt has 8 Fe at 2.70 Å and 4 Pt at 2.73 Å [cuboctahedron].", "Formation energy: −0.231 eV per atom, from ferromagnetic bcc Fe (space group Im-3m) and fcc Pt (space group Fm-3m).", "Magnetism: undecided, since the lowest states are too close to rank with confidence. One has opposed spins and no net moment, and the results here are for another, which is ferromagnetic, with a net moment of 3.30 μB per formula unit (μ₀M = 1.370 T). The moments within atomic spheres, whose radii are about 0.4 of each atom's shortest bond and so grow with it, are Fe 2.98, Pt 0.38 μB.", "This is the lowest state found from ten collinear starts. On the structure relaxed from parallel spins, rougher runs with fewer k-points give the states these energies in meV per Fe, by the share of Fe–Fe pairs that are opposed: parallel, 0; none at 2.73 Å, all at 3.77 Å and none at 3.86 Å, +9.5; half at 2.73 Å, none at 3.77 Å and all at 3.86 Å, +31; 1/4 at 2.73 Å, none at 3.77 Å and half at 3.86 Å, +41; all at 2.73 Å, all at 3.77 Å and none at 3.86 Å, +66. With each relaxed and with the full k-points, the best other state lies 1.3 meV per Fe higher. The list leaves out further states, from +112 up.", "Band gap (PBE): none, so it is a metal. The density of states at the Fermi level, averaged over about 0.1 eV, is 0.66 per eV per atom. Its spin polarisation is 40%, in favour of the minority spin."]}, "run_times": {"this_calculation": ["PBE single point, 14 runs: from 2 s (2 atoms, 1,936 k-points, light settings) to 52 s (8 atoms, 504 k-points, spin-polarised, light settings) on 4 vCPUs (Intel Xeon), summing to 3.9 min.", "PBE relaxation, 5 runs (spin-polarised): from 33 s (4 atoms, 726 k-points, 5 steps) to 67 s (2 atoms, 7,436 k-points, 4 steps) on 4 vCPUs (Intel Xeon), summing to 4.0 min.", "PBE relaxation (4 atoms, 3,888 k-points, spin-polarised, 5 steps): 93 s on 16 vCPUs (Intel Xeon).", "PBE single point with band energies (2 atoms, 7,776 k-points, bands at 603 k-points, spin-polarised): 24 s on 4 vCPUs (Intel Xeon).", "Together these used 58 vCPU-minutes."]}}